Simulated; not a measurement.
{"formula": "C13H9FN4O4", "space_group": "P-1", "property": "effective masses", "method": {"name": "r²SCAN+rVV10 without spin–orbit coupling or phonons, as the bare bands' conductivity masses, averaged over each edge's carriers at 300 K", "program": "The DFT code and BoltzTraP2 26.3.1"}, "notes": ["A carrier's mass is the harmonic mean over directions.", "The distance to the next band is the least at one k-point, among the states within 0.1 eV of the edge.", "A density-of-states mass gives the effective density of states at 300 K, and can lie under the conductivity mass where a band isn't parabolic.", "Coordinates of k are in the reciprocal axes of the conventional cell."], "caution": "The crystal's structure or ground state is in some doubt; see the notes after the results.", "structure": {"cell": {"a": 7.025, "b": 8.008, "c": 11.445, "alpha": 86.27, "beta": 79.35, "gamma": 71.89}, "sites": [["C", "2i", 0.0125, 0.2461, 0.2401], ["C", "2i", 0.0098, 0.6966, 0.155], ["C", "2i", 0.0144, 0.6491, 0.6624], ["C", "2i", 0.033, 0.2088, 0.7377], ["C", "2i", 0.1383, 0.2912, 0.9102], ["C", "2i", 0.1484, 0.7362, 0.8202], ["C", "2i", 0.203, 0.528, 0.6278], ["C", "2i", 0.2341, 0.0922, 0.7055], ["C", "2i", 0.3362, 0.1807, 0.8732], ["C", "2i", 0.3354, 0.614, 0.7835], ["C", "2i", 0.3679, 0.5059, 0.6854], ["C", "2i", 0.3833, 0.0788, 0.7734], ["C", "2i", 0.4373, 0.6244, 0.3537], ["H", "2i", 0.108, 0.3409, 0.3853], ["H", "2i", 0.0854, 0.8367, 0.4042], ["H", "2i", 0.1056, 0.3646, 0.9913], ["H", "2i", 0.1282, 0.8187, 0.8958], ["H", "2i", 0.1588, 0.1511, 0.2103], ["H", "2i", 0.163, 0.6122, 0.127], ["H", "2i", 0.4159, 0.6994, 0.4341], ["H", "2i", 0.4603, 0.6011, 0.8297], ["H", "2i", 0.4655, 1.0089, 0.255], ["O", "2i", 0.1737, 0.0053, 0.5318], ["O", "2i", 0.3366, 0.9257, 0.0888], ["O", "2i", 0.448, 0.286, 0.02], ["O", "2i", 0.4624, 0.8719, 0.5867], ["N", "2i", 0.1153, 0.7665, 0.328], ["N", "2i", 0.2947, 0.9832, 0.6022], ["N", "2i", 0.2973, 0.6475, 0.2905], ["N", "2i", 0.4924, 0.1798, 0.9389], ["F", "2i", 0.2281, 0.4234, 0.5345]], "relaxed_in": "r²SCAN+rVV10", "starting_structure": "a measured one from the Crystallography Open Database"}, "values": {"electron_mass_mₑ": 8.5, "electron_masses_by_direction_mₑ": {"at 12° from [110]": 5.0, "at 6° from [1−10]": 7.8, "at 7° from the normal to the ab plane": 37}, "electron_density_of_states_mass_mₑ": 6.8, "effective_density_of_conduction_states_at_300_K_per_cm3": 4.5e+20, "conduction_bottom_at": "zone-boundary point k = (0.5, 0.5, 0)", "distance_to_the_next_conduction_band_eV": 0.03, "hole_mass_mₑ": 4.2, "hole_masses_by_direction_mₑ": {"at 16° from the normal to the bc plane": 1.8, "at 12° from b": 7.5, "at 2° from the normal to the ab plane": 31}, "hole_density_of_states_mass_mₑ": 4.1, "effective_density_of_valence_states_at_300_K_per_cm3": 2.1e+20, "valence_top_at": "zone-boundary point k = (0.5, 0.5, 0)", "distance_to_the_next_valence_band_eV": 0.06}, "ground_state": {"method": "r²SCAN+rVV10", "program": "dft", "energy_above_hull_meV_per_atom": 477, "magnetic_order": "none"}, "notes_on_the_results": {"notes": ["The remaining notes are on the crystal's structure and ground state.", "Its volume ends 6% smaller than in the measured structure from which it began. The calculation leaves out thermal and zero-point expansion.", "In our tests on crystals of molecules, so narrow a gap in r²SCAN+rVV10 was typically 25 to 40% narrower than HSE06's, which may itself be too narrow."], "on_the_method": {"known_error": "We have no test on crystals of molecules or on bands as narrow as its electrons' and holes', whose masses depend strongly on the functional, and whose real carriers often hop as small polarons."}}, "run_times": {"this_property": ["r²SCAN+rVV10 single point with band energies, 5 runs (62 atoms, 18 k-points): from 10 s (bands at 46 k-points) to 75 s (bands at 320 k-points) on 16 vCPUs, summing to 4.2 min.", "BoltzTraP2, band interpolation and Boltzmann transport (62 atoms, 6 bands, 361 irreducible k-points): 4 s on 4 vCPUs (AMD EPYC).", "Together these used 68 vCPU-minutes."]}}